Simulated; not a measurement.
{"formula": "Hf4Pd15Al", "space_group": "P4/mmm", "property": "relaxed structure and formation energy", "method": {"name": "r²SCAN", "program": "dft", "known_error": "On alloys and other crystals with few anions or none in our tests, it missed measured formation enthalpies by 0.05 eV per atom and volumes by 1.5% on average. Its competing phases and elements may have used any of our builds. Put on one zero, their energies agreed within 0.13 meV per atom in nine of ten, but about one magnetic run in fifty ended in another state."}, "notes": ["A learned potential took the relaxation's first steps, and DFT finished it. No distortion of lower symmetry was looked for, except any that an order of spins or orbitals brings, so the crystal may be unstable against one.", "The values with spin–orbit coupling rest on a further run, with no atom moved. All the others leave it out.", "The hull is built from a list of measured and predicted phases of these elements, in the same method. Most of those were relaxed by a learned potential and then loosely by DFT, which in a few left the potential's cell as it was.", "In our tests the cohesive energies of 22 transition metals missed by 0.4 eV per atom on average, and a compound carries its elements' errors in proportion.", "The states at the Fermi level are averaged over about 0.1 eV.", "A label such as Hf1 counts that element's sites, in the structure's order.", "The formation energy is relative to hcp Hf, fcc Pd (ferromagnetic in r²SCAN, unlike the real metal; the moments lower that metal by about 10 meV per Pd atom) and fcc Al.", "Our list of phases has no other structure of this formula, so none was compared."], "structure": {"cell": {"a": 3.964, "c": 19.757}, "sites": [["Hf", "2g", 0, 0, 0.1935], ["Hf", "2g", 0, 0, 0.398], ["Pd", "1c", 0.5, 0.5, 0], ["Pd", "2e", 0, 0.5, 0.5], ["Pd", "2h", 0.5, 0.5, 0.1979], ["Pd", "2h", 0.5, 0.5, 0.3996], ["Pd", "4i", 0, 0.5, 0.0966], ["Pd", "4i", 0, 0.5, 0.2986], ["Al", "1a", 0, 0, 0]], "relaxed_in": "r²SCAN", "before_relaxation": {"source": "a guess, made by putting other elements into another crystal's structure, and relaxing or resizing it with learned potentials", "space_group": "P4/mmm", "cell": {"a": 3.965, "c": 19.744}, "sites": [["Hf", "2g", 0, 0, 0.1958], ["Hf", "2g", 0, 0, 0.3988], ["Pd", "1c", 0.5, 0.5, 0], ["Pd", "2e", 0, 0.5, 0.5], ["Pd", "2h", 0.5, 0.5, 0.1985], ["Pd", "2h", 0.5, 0.5, 0.3997], ["Pd", "4i", 0, 0.5, 0.0974], ["Pd", "4i", 0, 0.5, 0.299], ["Al", "1a", 0, 0, 0]]}}, "values": {"formation_energy_eV_per_atom": -0.845, "energy_above_hull_meV_per_atom": 0, "cohesive_energy_eV_per_atom": 5.37, "band_gap_eV": 0.0, "states_at_fermi_level_per_eV_per_atom": 0.09, "unenhanced_sommerfeld_coefficient_mJ_per_K2_per_mol_of_atoms": 0.21, "density_g_per_cm3": 12.5, "volume_Å3_per_atom": 15.52, "magnetic_order": "none", "formation_energy_with_spin_orbit_eV_per_atom": -0.844, "band_gap_with_spin_orbit_eV": 0.0, "states_at_fermi_level_with_spin_orbit_per_eV_per_atom": 0.09, "dimensions_of_bonding": 3, "is_polar": false, "nearest_neighbours_Å": {"Pd–Al": 2.75, "Pd–Pd": 2.75, "Hf–Pd": 2.76}, "neighbours": {"Hf1 and Hf2": "12 Pd at 2.76 to 2.87 Å [cuboctahedron]", "Pd1": "8 Pd at 2.75 Å and 4 Al at 2.80 Å [cuboctahedron]", "Pd2, Pd3 and Pd4": "8 Pd at 2.80 to 2.82 Å and 4 Hf at 2.80 to 2.83 Å [cuboctahedron]", "Pd5": "8 Pd (2 at 2.75, 4 at 2.80 and 2 at 2.82 Å), 2 Al at 2.75 Å and 2 Hf at 2.76 Å [cuboctahedron]", "Pd6": "4 Hf (2 at 2.79 and 2 at 2.87 Å) and 8 Pd (4 at 2.80 and 4 at 2.81 Å) [cuboctahedron]", "Al": "12 Pd (8 at 2.75 and 4 at 2.80 Å) [cuboctahedron]"}, "shortest_distances_of_other_pairs_Å": {"Hf–Al": 3.82, "Hf–Hf": 3.96, "Al–Al": 3.96}, "lowest_mixture_of_other_formulas": [{"formula": "Hf3Pd12Al", "space_group": "P4/mmm", "share_of_atoms": 0.8, "formation_energy_eV_per_atom": -0.834, "structure_is_from": "Alexandria"}, {"formula": "HfPd3", "space_group": "P6_3/mmc", "share_of_atoms": 0.2, "formation_energy_eV_per_atom": -0.881, "structure_is_from": "the Materials Project"}], "energy_above_that_mixture_meV_per_atom": -2}, "notes_on_the_results": {"notes": ["The relaxed crystal is itself among the listed phases, one built by analogy with a form of Hf₄Ni₁₅Al.", "No lower state came from starting with parallel spins."]}, "run_times": {"relaxation_and_ground_state": ["The learned potential PET-MAD, first guess at the structure, which DFT may not use (20 atoms): 11 s on 4 vCPUs (AMD EPYC).", "r²SCAN single point, 4 runs (20 atoms): from 29 s (98 k-points, light settings) to 56 s (98 k-points, spin-polarised, light settings) on 4 vCPUs (Intel Xeon), summing to 3.0 min.", "r²SCAN single point (20 atoms, 676 k-points): 36 s on 16 vCPUs (Intel Xeon).", "r²SCAN relaxation, 2 runs (20 atoms): 20 s (128 k-points, 6 steps) and 52 s (676 k-points, 4 steps) on 16 vCPUs (Intel Xeon).", "r²SCAN single point with band energies (20 atoms, 144 k-points, bands at 96 k-points): 15 s on 16 vCPUs (AMD EPYC).", "r²SCAN single point with density of states (20 atoms, 98 k-points, 784-point k-mesh for the density of states): 20 s on 16 vCPUs (Intel Xeon).", "r²SCAN+SOC single point with density of states (20 atoms, 98 k-points, 784-point k-mesh for the density of states): 2.2 min on 16 vCPUs (Intel Xeon).", "Together these used 86 vCPU-minutes."]}}